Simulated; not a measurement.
{"formula": "V2CoRh5", "space_group": "Pbam", "property": "Bader charges", "method": {"name": "r²SCAN, with Bader's analysis of the density", "program": "our DFT code", "known_error": "In our tests on over 100 crystals, our DFT code's and VASP's mean charges of an element differed by 0.01 e in the median, and by about 0.3 e at most, in perchlorates, where our DFT code's match a calculation with all the electrons."}, "notes": ["A Bader charge is not an oxidation state: in a salt it's usually smaller, and in an alloy it also counts how the atoms share the space.", "Our own script averages the atoms' charges, and gives any maximum of the density on a bond between two like atoms of a non-metal or metalloid to those atoms.", "Electrons between the atoms, as in an electride, count as an atom's unless the density has a maximum there.", "The remaining notes are on the crystal's structure and ground state.", "r²SCAN puts the magnetic metals Cr, Fe and Co too low in energy beside many of their compounds, so one that has been made can seem unstable, most of all where that element is among its competing phases.", "r²SCAN can give a metal moments that are too large, or that the real one lacks, and can choose the wrong order."], "values": {"mean_charges_e": {"V": 1.27, "Co": 0.07, "Rh": -0.52}, "mean_basin_volumes_Å3": {"V": 9.1, "Co": 10.9, "Rh": 15.1}}, "structure": {"cell": {"a": 5.291, "b": 10.557, "c": 3.753}, "sites": [["V", "4g", 0.2515, 0.123, 0], ["Co", "2b", 0, 0, 0.5], ["Rh", "2d", 0, 0.5, 0.5], ["Rh", "4g", 0.2332, 0.8804, 0], ["Rh", "4h", 0.0167, 0.2474, 0.5]], "relaxed_in": "r²SCAN", "starting_structure": "a calculated one from the Alexandria database"}, "ground_state": {"method": "r²SCAN", "program": "our DFT code", "energy_above_hull_meV_per_atom": 23, "magnetic_order": "antiferromagnetic"}, "run_times": {"this_property": ["Our DFT code, r²SCAN single point with Bader charges (32 atoms, 224 k-points, spin-polarised): 3.5 min on 16 vCPUs (AMD EPYC)."]}}